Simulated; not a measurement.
{"formula": "LiCeZr2N4", "space_group": "Cmcm", "property": "electric field gradients and quadrupole couplings", "method": {"name": "r²SCAN", "program": "dft", "known_error": "These runs use the DFT code's usual PAW data, as the ground state did."}, "notes": ["The gradients are for atoms at rest. Vzz is the tensor's principal value of largest size. A coupling is the size of eQVzz/h, for the isotope's tabulated quadrupole moment Q (Stone, IAEA, INDC(NDS)-0833, 2021). A site's number counts its element's sites in the structure's order.", "Spin–orbit coupling is left out, which can move the gradients at and beside Ce. In our tests it moved some heavy elements' by next to nothing, and Bi's in Bi₂Se₃ by over half.", "The gradients are those of the magnetic state, whose order, uneven filling of the orbitals or slight distortion can give a site a gradient or an asymmetry that the structure's symmetry forbids. Where it makes a site's atoms differ, the largest is given. An NQR line leaves out the hyperfine field of that order, which would split it.", "The remaining notes are on the crystal's structure and ground state.", "r²SCAN leaves the 4f electron of trivalent Ce at the Fermi level, which can make an insulator a metal. A partly filled 4f shell has several states in r²SCAN, and a calculation can end in one that is up to 0.1 eV per atom above the lowest.", "r²SCAN can give a metal moments that are too large, or that the real one lacks, and can choose the wrong order."], "caution": "Some of these results are doubtful; see the notes after them.", "structure": {"cell": {"a": 3.292, "b": 10.786, "c": 11.015}, "sites": [["Li", "4c", 0, 0.1596, 0.25], ["Ce", "4c", 0, 0.8934, 0.25], ["Zr", "8f", 0, 0.3669, 0.5561], ["N", "4a", 0, 0, 0], ["N", "4c", 0, 0.5577, 0.25], ["N", "8f", 0, 0.2654, 0.1123]], "relaxed_in": "r²SCAN", "starting_structure": "a calculated one from the Alexandria database"}, "values": {"sites": {"Li": {"Vzz_1e21_V_per_m2": -0.03}, "Ce": {"Vzz_1e21_V_per_m2": null}, "Zr": {"Vzz_1e21_V_per_m2": -2.9, "asymmetry": 0.69, "isotope": "91Zr", "quadrupole_coupling_size_MHz": 12.3, "highest_NQR_line_MHz": 3.43}, "N1": {"Vzz_1e21_V_per_m2": 2.35, "asymmetry": 0.54, "Vzz_axis": "at 88° to its shortest bond (to Zr)", "isotope": "14N", "quadrupole_coupling_size_MHz": 1.16, "highest_NQR_line_MHz": 1.03}, "N2": {"Vzz_1e21_V_per_m2": 1.19, "asymmetry": 0.38, "Vzz_axis": "along b", "isotope": "14N", "quadrupole_coupling_size_MHz": 0.588, "highest_NQR_line_MHz": 0.497}, "N3": {"Vzz_1e21_V_per_m2": -1.59, "asymmetry": 0.45, "Vzz_axis": "towards a neighbouring Li", "isotope": "14N", "quadrupole_coupling_size_MHz": 0.786, "highest_NQR_line_MHz": 0.677}}}, "ground_state": {"method": "r²SCAN", "program": "dft", "energy_above_hull_meV_per_atom": 0, "magnetic_order": "antiferromagnetic"}, "notes_on_the_results": {"notes": ["In 10²¹ V/m², Vzz comes out as +11.7 (asymmetry 0.12) at Ce. That isn't given as a value, since the f shell may be partly filled, and this calculation can't be relied on for which of its orbitals are filled.", "At Li and Zr, a coarser mesh of k-points may change the gradient by up to a quarter, or by 0.04 × 10²¹ V/m² where it is small.", "At Li the asymmetry comes out as 0.79, and 7Li's coupling and highest NQR line as 0.03 and 0.016 MHz. Only Vzz is given as a value, and it shows only that the gradient is near zero, since in a metal so small a one may be mostly the k-mesh's noise."]}, "run_times": {"this_property": ["r²SCAN single point with electric field gradients (32 atoms, 252 k-points, spin-polarised): 4.5 min on 16 vCPUs (Intel Xeon).", "r²SCAN single point with electric field gradients on a coarser k-mesh as a check (32 atoms, 144 k-points, spin-polarised): 1.7 min on 16 vCPUs (Intel Xeon).", "Together these used 1.7 vCPU-hours."]}}